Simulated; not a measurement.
{"formula": "Ga2TeS4", "space_group": "I4/m", "property": "quasiparticle band gap", "method": {"name": "G₀W₀ from r²SCAN, without phonons or spin–orbit coupling, but for the values that name the coupling", "program": "dft", "known_error": "In our tests on 16 semiconductors with heavy atoms, none an oxide, G₀W₀ from r²SCAN missed the measured band gap by 0.2 eV on average without spin–orbit coupling, and by 0.13 with it."}, "notes": ["For the gap with spin–orbit coupling, each band edge is moved as the coupling moves it in r²SCAN.", "The DFT code gives the quasiparticle levels, and our own scripts extrapolate them in plane waves and k-points and interpolate them onto a denser mesh of k-points.", "Coordinates of k are in the reciprocal axes of the conventional cell."], "structure": {"cell": {"a": 7.246, "c": 6.138}, "sites": [["Ga", "4d", 0, 0.5, 0.25], ["Te", "2a", 0, 0, 0], ["S", "8h", 0.1662, 0.333, 0]], "relaxed_in": "r²SCAN+rVV10", "starting_structure": "a calculated one from the Alexandria database"}, "values": {"band_gap_eV": 2.9, "gap_type": "indirect", "valence_top_at": "near k = (0, 0, 0.52)", "conduction_bottom_at": "near k = (0.27, 0.17, 0)", "least_direct_gap_eV": 3.33, "least_direct_gap_at": "near k = (0.04, 0.08, 0.55)", "numerical_error_eV": 0.06, "quasiparticle_weight_at_valence_top": 0.77, "quasiparticle_weight_at_conduction_bottom": 0.79, "gap_between_the_same_states_in_r²SCAN_eV": 2.05, "gap_between_the_same_states_with_bare_exchange_eV": 8.0, "band_gap_with_spin_orbit_eV": 2.91, "conduction_bottom_with_spin_orbit_at": "zone-boundary point k = (1, 0, 0)", "least_direct_gap_with_spin_orbit_eV": 3.21}, "ground_state": {"method": "r²SCAN+rVV10", "program": "dft", "energy_above_hull_meV_per_atom": 8, "band_gap_eV": 2.03, "band_gap_with_spin_orbit_eV": 2.03, "magnetic_order": "none"}, "notes_on_the_results": {"notes": ["G₀W₀ starts from r²SCAN without rVV10, whose gap on this structure is 2.05 eV.", "On 64 k-points, with the screening and the empty bands cut off at 100 eV, G₀W₀'s gap is an unconverged 2.86 eV. Extrapolating the mesh, from 32 and 64 points, changes that by +0.01 eV. Extrapolating the basis, by runs with harder PAW files and cutoffs of up to 260 eV on a coarser mesh, and by a remainder that is fitted to higher cutoffs in small cells, changes it by +0.03 eV. An edge lies between the mesh's points, where the correction is interpolated. The numerical error is about ±0.06 eV, mostly from the basis.", "Spin–orbit coupling changes r²SCAN's gap by under 0.02 eV."]}, "run_times": {"this_property": ["G₀W₀@r²SCAN quasiparticle energies with their ground state, 5 runs (7 atoms): from 8 s (4 k-points, 399 bands, 100 eV screening cutoff) to 97 s (4 k-points, 1,575 bands, 260 eV screening cutoff) on 4 vCPUs (Intel Xeon), summing to 3.0 min.", "G₀W₀@r²SCAN quasiparticle energies with their ground state (7 atoms, 4×4×4 k-mesh, 399 bands, 100 eV screening cutoff): 13 s on 16 vCPUs (Intel Xeon).", "r²SCAN+rVV10 single point with band energies, 2 runs (7 atoms, 4×4×4 k-mesh): 6 s (bands at 9 k-points) and 6 s (bands at 3 k-points) on 4 vCPUs (Intel Xeon).", "r²SCAN single point, 2 runs (7 atoms): 8 s (4×4×4 k-mesh) and 10 s (256 k-points) on 4 vCPUs (AMD EPYC).", "r²SCAN single point with band energies, 4 runs (7 atoms, 4×4×4 k-mesh): from 7 s (bands at 36 k-points) to 12 s (bands at 79 k-points) on 4 vCPUs (AMD EPYC), summing to 35 s.", "r²SCAN+SOC single point with band energies (7 atoms, 4×4×4 k-mesh, with a search for the band edges over many further k-points): 6 s on 16 vCPUs (Intel Xeon).", "r²SCAN single point with band energies (7 atoms, 4×4×4 k-mesh, bands at 3 k-points): 6 s on 4 vCPUs (Intel Xeon).", "Together these used 22 vCPU-minutes."]}}